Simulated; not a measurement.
{"formula": "V5WMo2", "space_group": "Pbam", "property": "plasma frequency and Fermi velocity", "method": {"name": "r²SCAN", "program": "The DFT code and BoltzTraP2 26.3.1", "known_error": "In our tests on 28 metals, its plasma frequencies missed the measured ones by 13% in the median and were mostly too high, most of all in the magnets Fe and FeSn, at 1.7 and 2.6 times the measured."}, "notes": ["BoltzTraP2 interpolated the bands from 2730 irreducible k-points. The sums over the Fermi surface are at 300 K, without spin–orbit coupling. The plasma frequency is Drude's, unscreened. All electrons are taken to have one mean free path λ, which isn't calculated. Correlations that make electrons heavier are left out."], "structure": {"cell": {"a": 5.105, "b": 10.096, "c": 4.413}, "sites": [["V", "2a", 0, 0, 0], ["V", "4g", 0.1484, 0.251, 0], ["V", "4h", 0.1666, 0.6152, 0.5], ["W", "2c", 0, 0.5, 0], ["Mo", "4h", 0.1663, 0.8709, 0.5]], "relaxed_in": "r²SCAN", "starting_structure": "a calculated one from the Alexandria database"}, "values": {"plasma_frequency_eV": 4.06, "rms_fermi_velocity_1e5_m_per_s": 3.41, "resistivity_times_mean_free_path_1e-16_ohm_m2": 11.1, "lowest_plasma_frequency_eV": 3.79, "highest_plasma_frequency_eV": 4.47, "resistivity_times_mean_free_path_along_best_axis_1e-16_ohm_m2": 9.7, "resistivity_times_mean_free_path_along_worst_axis_1e-16_ohm_m2": 12.0}, "ground_state": {"method": "r²SCAN", "program": "dft", "energy_above_hull_meV_per_atom": 81, "magnetic_order": "none"}, "notes_on_the_results": {"notes": ["The plasma frequency is 4.47 eV along a, 3.89 along b and 3.79 along c, with a root mean square of 4.06. On their own k-mesh, these sums have 0.77 states per eV and atom at the Fermi level.", "The resistivity times λ is 9.70 × 10⁻¹⁶ Ω m² along a, 12.0 along b and 12.0 along c, with a harmonic mean of 11.1."]}, "run_times": {"this_property": ["r²SCAN single point with band energies, 13 runs (16 atoms, 210 k-points): from 18 s (bands at 72 k-points) to 73 s (bands at 682 k-points) on 16 vCPUs (Intel Xeon), summing to 10 min.", "BoltzTraP2, band interpolation and Boltzmann transport, 5 runs (16 atoms): from 5 s (12 bands, 72 irreducible k-points) to 69 s (14 bands, 2,730 irreducible k-points) on 4 vCPUs (AMD EPYC), summing to 98 s.", "Together these used 2.9 vCPU-hours."]}}